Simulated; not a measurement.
{"formula": "CaAl2Si2O8", "space_group": "P-1", "property": "dielectric response", "method": {"name": "r²SCAN perturbation theory, at 0 K", "program": "dft", "known_error": "In our tests against measurements, in r²SCAN, electronic permittivities of main-group and closed-shell compounds were typically 4% too high (65 crystals), and static ones under 20 were 4% off (85, mostly measured at room temperature)."}, "notes": ["The indices and the reflectance, at normal incidence, hold well below the gap and above the vibrations, and the polarisability is by Clausius and Mossotti's relation. A single permittivity is a mean over directions, and the single index and the reflectance follow from the mean electronic permittivity. The principal indices are listed lowest first, and the birefringence is their spread.", "Tensors have x along a and y in the plane of a and b, and a Born tensor is that of the atom at its site's listed position, with a row for each direction of the field. An element's sites are numbered in the structure's order.", "The listed frequencies are harmonic, at Γ and transverse, with each degenerate set given once. Stability away from Γ wasn't calculated.", "The remaining notes are on the crystal's structure and ground state.", "The gap in r²SCAN is typically 20 to 30% too narrow, by our tests."], "structure": {"cell": {"a": 8.149, "b": 8.765, "c": 9.474, "alpha": 89.68, "beta": 82.3, "gamma": 84.89}, "sites": [["Ca", "2i", 0.1892, 0.0816, 0.0767], ["Ca", "2i", 0.2677, 0.4224, 0.5], ["Al", "2i", 0.0238, 0.7778, 0.555], ["Al", "2i", 0.1114, 0.7278, 0.0475], ["Al", "2i", 0.3802, 0.4324, 0.8101], ["Al", "2i", 0.4997, 0.0598, 0.3112], ["Si", "2i", 0.0016, 0.4458, 0.2061], ["Si", "2i", 0.1064, 0.07, 0.706], ["Si", "2i", 0.4044, 0.7607, 0.4459], ["Si", "2i", 0.4762, 0.7462, 0.9544], ["O", "2i", 0.0066, 0.0651, 0.331], ["O", "2i", 0.0088, 0.7002, 0.8982], ["O", "2i", 0.026, 0.12, 0.8703], ["O", "2i", 0.0664, 0.3778, 0.3531], ["O", "2i", 0.089, 0.2071, 0.5901], ["O", "2i", 0.1337, 0.5592, 0.1377], ["O", "2i", 0.1828, 0.4658, 0.7539], ["O", "2i", 0.2282, 0.6983, 0.5108], ["O", "2i", 0.2924, 0.8255, 0.0217], ["O", "2i", 0.295, 0.0102, 0.7122], ["O", "2i", 0.3725, 0.9148, 0.3596], ["O", "2i", 0.3955, 0.2802, 0.9289], ["O", "2i", 0.4329, 0.1314, 0.1536], ["O", "2i", 0.4455, 0.5958, 0.8723], ["O", "2i", 0.4748, 0.2154, 0.4325], ["O", "2i", 0.4974, 0.3887, 0.6414]], "relaxed_in": "r²SCAN", "starting_structure": "a calculated one from the Materials Project"}, "values": {"static_permittivity": 7.24, "electronic_permittivity": 2.53, "ionic_permittivity": 4.71, "refractive_index": 1.59, "principal_refractive_indices": [1.582, 1.594, 1.599], "birefringence": 0.017, "reflectance_below_the_gap": 0.052, "electronic_polarisability_Å3_per_formula_unit": 13.5, "static_permittivity_tensor": [[6.4, 0.6, -1.69], [0.6, 6.22, -0.89], [-1.69, -0.89, 9.1]], "electronic_permittivity_tensor": [[2.54, 0, 0.01], [0, 2.56, 0], [0.01, 0, 2.5]], "born_charges_e": [{"site": "Ca1", "mean": 2.43, "tensor": [[2.57, -0.02, -0.02], [-0.02, 2.49, -0.01], [-0.01, 0.01, 2.22]]}, {"site": "Ca2", "mean": 2.39, "tensor": [[2.44, 0.01, 0.07], [-0.03, 2.49, 0.05], [0.08, 0.02, 2.25]]}, {"site": "Al1", "mean": 2.65, "tensor": [[2.63, -0.06, 0.18], [-0.07, 2.68, -0.07], [0.12, -0.04, 2.65]]}, {"site": "Al2", "mean": 2.64, "tensor": [[2.66, 0.2, -0.12], [0.01, 2.72, 0.1], [-0.07, 0.08, 2.54]]}, {"site": "Al3", "mean": 2.74, "tensor": [[2.59, -0.13, 0.21], [-0.08, 2.73, 0.16], [0.1, 0.08, 2.88]]}, {"site": "Al4", "mean": 2.72, "tensor": [[2.61, -0.04, 0.07], [0.06, 2.78, -0.1], [0.04, -0.07, 2.77]]}, {"site": "Si1", "mean": 3.11, "tensor": [[2.92, -0.05, -0.05], [0.09, 3.2, -0.11], [-0.05, -0.09, 3.21]]}, {"site": "Si2", "mean": 3.11, "tensor": [[3.11, -0.15, 0], [-0.03, 3.03, 0.01], [-0.03, 0.01, 3.18]]}, {"site": "Si3", "mean": 2.96, "tensor": [[3.05, 0.07, -0.23], [0, 3.13, 0.05], [-0.1, 0.06, 2.71]]}, {"site": "Si4", "mean": 3.08, "tensor": [[3.24, 0.12, 0.09], [0.03, 3.09, -0.06], [0.08, -0.04, 2.9]]}, {"site": "O1", "mean": -1.73, "tensor": [[-1.5, -0.38, -0.05], [-0.41, -2.04, -0.36], [-0.07, -0.36, -1.64]]}, {"site": "O2", "mean": -1.78, "tensor": [[-1.42, 0.01, -0.28], [0, -1.96, -0.49], [-0.37, -0.5, -1.96]]}, {"site": "O3", "mean": -1.81, "tensor": [[-1.52, 0.14, 0.26], [0.19, -1.66, -0.39], [0.29, -0.4, -2.24]]}, {"site": "O4", "mean": -1.79, "tensor": [[-1.61, -0.04, -0.36], [-0.02, -1.65, 0.45], [-0.38, 0.44, -2.11]]}, {"site": "O5", "mean": -1.74, "tensor": [[-1.46, 0.03, -0.35], [0, -1.81, 0.57], [-0.33, 0.53, -1.94]]}, {"site": "O6", "mean": -1.65, "tensor": [[-1.47, -0.36, 0.25], [-0.37, -1.95, 0.47], [0.27, 0.49, -1.53]]}, {"site": "O7", "mean": -1.77, "tensor": [[-2.3, 0.44, 0.08], [0.45, -1.43, -0.15], [0.12, -0.12, -1.59]]}, {"site": "O8", "mean": -1.74, "tensor": [[-2.29, -0.07, 0.47], [-0.04, -1.67, 0.03], [0.46, 0.06, -1.25]]}, {"site": "O9", "mean": -1.76, "tensor": [[-2.24, 0.16, 0.39], [0.2, -1.75, -0.19], [0.42, -0.2, -1.28]]}, {"site": "O10", "mean": -1.73, "tensor": [[-2.52, 0.49, 0.07], [0.45, -1.39, -0.05], [0.11, -0.07, -1.29]]}, {"site": "O11", "mean": -1.64, "tensor": [[-1.39, -0.19, 0.07], [-0.2, -2.08, 0.49], [0.07, 0.48, -1.46]]}, {"site": "O12", "mean": -1.7, "tensor": [[-1.67, 0.1, -0.44], [0.1, -1.58, 0.45], [-0.42, 0.42, -1.84]]}, {"site": "O13", "mean": -1.78, "tensor": [[-1.77, -0.24, -0.09], [-0.23, -1.62, 0.54], [-0.1, 0.54, -1.94]]}, {"site": "O14", "mean": -1.73, "tensor": [[-1.43, -0.42, -0.23], [-0.42, -2.28, -0.54], [-0.21, -0.51, -1.49]]}, {"site": "O15", "mean": -1.72, "tensor": [[-1.61, 0.1, -0.29], [0.05, -1.73, -0.44], [-0.32, -0.42, -1.81]]}, {"site": "O16", "mean": -1.77, "tensor": [[-1.59, 0.3, 0.3], [0.29, -1.77, -0.41], [0.32, -0.41, -1.94]]}], "infrared_active_frequencies_cm-1": [61, 91, 102, 111, 119, 137, 144, 153, 163, 167, 180, 196, 202, 208, 211, 226, 231, 241, 245, 251, 273, 274, 278, 284, 299, 310, 322, 335, 339, 348, 361, 367, 378, 386, 402, 411, 432, 434, 444, 457, 468, 476, 491, 521, 533, 555, 565, 574, 599, 619, 633, 670, 677, 684, 711, 729, 736, 754, 765, 897, 910, 923, 938, 954, 971, 984, 989, 997, 1011, 1018, 1035, 1082, 1086, 1141, 1162], "permittivity_that_each_adds": [0.89, 0.08, 0.06, 0.37, 0.12, 0.25, 0.01, 0.01, 0.1, 0.14, 0.12, 0.1, 0.03, 0.06, 0.05, 0.06, 0.11, 0.08, 0.01, 0.02, 0.04, 0.06, 0.01, 0.02, 0.04, 0.06, 0.09, 0.07, 0.05, 0.01, 0.1, 0.07, 0.14, 0.07, 0.01, 0.03, 0.02, 0.01, 0.02, 0.0, 0.01, 0.0, 0.02, 0.02, 0.05, 0.07, 0.05, 0.12, 0.02, 0.02, 0.05, 0.01, 0.03, 0.02, 0.0, 0.02, 0.01, 0.01, 0.01, 0.14, 0.09, 0.04, 0.03, 0.06, 0.03, 0.01, 0.02, 0.01, 0.01, 0.01, 0.03, 0.04, 0.01, 0.03, 0.02], "other_optical_frequencies_cm-1": [65, 69, 96, 102, 110, 127, 133, 137, 146, 156, 162, 167, 175, 182, 183, 185, 198, 210, 215, 224, 227, 241, 247, 252, 260, 267, 287, 302, 311, 320, 335, 340, 362, 363, 368, 393, 397, 407, 410, 424, 424, 437, 464, 471, 483, 503, 512, 522, 553, 568, 591, 605, 620, 644, 684, 692, 705, 714, 741, 762, 773, 791, 900, 912, 917, 942, 951, 962, 968, 984, 994, 1009, 1014, 1030, 1066, 1077, 1139, 1154], "highest_polar_longitudinal_frequency_cm-1": 1197}, "measured": ["Measured: refractive index 1.58 (anorthite, average index).", "Measured: refractive index 1.59 (anorthite, at 589 nm, average index).", "Measured: refractive index 1.585 (anorthite, average index).", "Measured: size of the birefringence 0.013 (anorthite, single crystal, at 589 nm).", "Measured: size of the birefringence 0.013 (anorthite, at 589 nm, approximate value).", "Measured: static permittivity 7.14 (anorthite, 298 K).", "Measured: static permittivity 6.9 (anorthite, at 1 MHz).", "Measured: static permittivity 6.88 (anorthite)."], "ground_state": {"method": "r²SCAN", "program": "dft", "energy_above_hull_meV_per_atom": 4, "magnetic_order": "none"}, "notes_on_the_results": {"notes": ["Of the 4.71 that the ions add to the mean permittivity, 0.89 comes from the vibration at 61 cm⁻¹ (kinetic energy 44% O, 33% Ca, 11% Si and 11% Al). The polar vibrations' mean frequency, weighted by what each adds and taken over inverse squares, is 117 cm⁻¹.", "The lowest optical vibration's kinetic energy is 44% O, 33% Ca, 11% Si and 11% Al, and the highest one's 76% O and 20% Si.", "The structure's symmetry forbids piezoelectricity."]}, "run_times": {"this_property": ["r²SCAN DFPT Γ-point phonons, permittivity and Born charges with their ground state (52 atoms, 16 k-points, further k-points of its own for the field's response): 9 s on one H100 GPU."]}}